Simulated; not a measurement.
{"formula": "LaB6", "space_group": "Pm-3m", "property": "the elastic constants, and the bulk, shear and Young's moduli, in a hybrid", "method": {"name": "small strains in a hybrid, starting from the crystal as relaxed in r²SCANh", "program": "dft", "run_in": "r²SCANh", "as_run": ["The DFT code strained the relaxed crystal in r²SCANh. Its stresses are corrected for a coarse k-mesh by runs of r²SCAN. r²SCAN has next to no gap there, so that correction is rough. With unscreened exchange a metal's shear constants may be further off."], "in_general": "The crystal is strained slightly along each independent direction, in the hybrid that relaxed it and its own magnetic order. Each cell's atoms are relaxed on a coarse k-mesh, and r²SCAN's change of stress on a fine one corrects for that, except in a magnetic or correlated insulator, or where a strain nearly closes r²SCAN's gap. The moduli are Hill's means at 0 K. The DFT code relaxes the crystal and each strained cell's atoms, and gives the stresses. Our own scripts combine them and fit the constants."}, "caution": "Some of these results are doubtful; see the notes after them.", "values": {"bulk_modulus_in_GPa": 183, "shear_modulus_in_GPa": 139, "Young's_modulus_in_GPa": 332}, "structure": {"cell": {"a": 4.148}, "sites": [["La", "1a", 0, 0, 0], ["B", "6f", 0.2004, 0.5, 0.5]], "relaxed_in": "r²SCANh", "starting_structure": "a measured one from the Crystallography Open Database"}, "notes_on_the_results": {"notes": ["The DFT code strained the relaxed crystal in r²SCANh. Its stresses are corrected for a coarse k-mesh by runs of r²SCAN. r²SCAN has next to no gap there, so that correction is rough. With unscreened exchange a metal's shear constants may be further off.", "Elastic constants in GPa (atoms relaxed under strains of about 2%): C₁₁ = 497, C₁₂ = 25.5, C₄₄ = 95.7.", "A polycrystal, by Hill's mean: bulk modulus 183 GPa, shear modulus 139 GPa, Young's modulus 332 GPa, Poisson's ratio 0.20.", "With 500 k-points on the coarse mesh in place of 256, the bulk and shear moduli are 183 and 141 GPa, and single strains' stiffnesses move by up to 3%.", "Held at the hybrid's lattice and not its own, and with its atoms relaxed, r²SCAN gives a bulk modulus of 183 GPa and a shear modulus of 141 GPa."], "on_the_method": {"caveats": ["With 500 k-points on the coarse mesh in place of 256, the bulk and shear moduli are 183 and 141 GPa, and single strains' stiffnesses move by up to 3%."]}}, "run_times": {"this_calculation": ["r²SCAN relaxation in a fixed cell for the elastic constants, 3 runs (7 atoms, 16×16×16 k-mesh): from 4 s (3 steps) to 34 s (5 steps) on 16 vCPUs, summing to 63 s.", "r²SCANh relaxation in a fixed cell for the elastic constants, 2 runs (7 atoms, 256 k-points): 58 s (4 steps) and 92 s (3 steps) on 16 vCPUs.", "r²SCAN single point for the elastic constants, 4 runs (7 atoms): from 3 s (256 k-points) to 4 s (500 k-points) on 4 vCPUs, summing to 13 s.", "r²SCAN single point for the elastic constants, 2 runs (7 atoms, 16×16×16 k-mesh): 5 to 11 s each on 16 vCPUs.", "r²SCANh single point for the elastic constants, 2 runs (7 atoms, 500 k-points): 44 to 46 s each on 16 vCPUs.", "Together these used 86 vCPU-minutes."]}}